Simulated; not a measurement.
{"formula": "UO3", "space_group": "P2_1/m", "property": "relaxed structure and ground state", "method": {"name": "HSEsol", "program": "dft", "in_general": "The crystal is relaxed with density functional theory in a plane-wave PAW code, using HSEsol, a hybrid of PBEsol with a quarter of exact exchange at short range, with spin. DFT starts from a learned potential's guess (PET-MAD or PET-OMat) where that lies near the starting structure, and from the starting structure too where the guess goes far. A few collinear magnetic orders are tried wherever a moment survives, and the relaxation keeps the starting symmetry unless such an order lowers it. All this is at 0 K, for perfectly ordered crystals, without zero-point energy, spin–orbit coupling, a Hubbard U or long-range dispersion forces. Here r²SCAN relaxes each crystal first and searches its magnetic orders. HSEsol then relaxes it again on a coarser k-mesh, and its energy is corrected to the usual mesh by the change that r²SCAN shows between the two. In HSE06, where we tested it, that leaves an error of about 2 meV per atom in an insulator, and up to 20 in a metal. Where both functionals give a crystal no moments and a gap of over 0.15 eV, and r²SCAN shows that the coarser mesh displaces its structure, that is corrected in the same way.", "caveats": ["Elemental U has several states of the f electrons in HSEsol, and we haven't checked that the lowest is found. So a formation energy is less sure than usual.", "HSEsol keeps HSE06's screening length, which HSE06's authors chose partly by its agreement with 13 solids' measured band gaps, and this crystal may have been among them."]}, "notes": ["Uranium has no stable isotope, so this crystal is radioactive.", "Elemental U has several states of the f electrons in HSEsol, and we haven't checked that the lowest is found. So a formation energy is less sure than usual."], "values": {"volume_Å3_per_atom": 15.0, "density_g_per_cm3": 7.91, "formation_energy_eV_per_atom": -3.222, "band_gap_eV": 3.37, "least_direct_gap_eV": 3.37, "magnetic_order": "none"}, "structure": {"cell": {"a": 4.073, "b": 14, "c": 10.528, "beta": 91.54}, "sites": [["U", "2a", 0, 0, 0], ["U", "2e", 0.0429, 0.25, 0.3069], ["U", "2e", 0.2332, 0.25, 0.8102], ["U", "4f", 0.4613, 0.5199, 0.6954], ["O", "2d", 0.5, 0, 0.5], ["O", "2e", 0.0337, 0.25, 0.1416], ["O", "2e", 0.0605, 0.25, 0.471], ["O", "2e", 0.5484, 0.25, 0.9247], ["O", "2e", 0.8907, 0.25, 0.7083], ["O", "4f", 0.0083, 0.1157, 0.9302], ["O", "4f", 0.035, 0.0493, 0.2664], ["O", "4f", 0.411, 0.1151, 0.7165], ["O", "4f", 0.4597, 0.6601, 0.6797], ["O", "4f", 0.4816, 0.5288, 0.893]], "relaxed_in": "HSEsol", "starting_structure": "a calculated one from the Materials Project", "before_relaxation": {"space_group": "P2_1", "cell": {"a": 4.075, "b": 14.51, "c": 10.486, "beta": 97.48}, "sites": [["U", "2a", 0.0026, 0, 0.0014], ["U", "2a", 0.1602, 0.2358, 0.343], ["U", "2a", 0.2017, 0.252, 0.8015], ["U", "2a", 0.3447, 0.516, 0.6656], ["U", "2a", 0.3854, 0.9759, 0.6992], ["O", "2a", 0.0043, 0.3843, 0.9243], ["O", "2a", 0.0177, 0.1187, 0.939], ["O", "2a", 0.0927, 0.455, 0.2278], ["O", "2a", 0.0971, 0.2404, 0.1706], ["O", "2a", 0.1527, 0.0534, 0.3279], ["O", "2a", 0.1982, 0.7441, 0.2976], ["O", "2a", 0.2248, 0.2359, 0.516], ["O", "2a", 0.2964, 0.496, 0.472], ["O", "2a", 0.3094, 0.3791, 0.7009], ["O", "2a", 0.3385, 0.6628, 0.6505], ["O", "2a", 0.3519, 0.1046, 0.7177], ["O", "2a", 0.3561, 0.8448, 0.6577], ["O", "2a", 0.4229, 0.5304, 0.8604], ["O", "2a", 0.4525, 0.7546, 0.0733], ["O", "2a", 0.4613, 0.9755, 0.9102]]}}, "notes_on_the_results": {"notes": ["Relaxed UO₃: space group P2_1/m, 40 atoms in the primitive cell, 15.00 Å³ per atom, 7.91 g/cm³", "The crystal began in space group P2_1 with 40 atoms in the primitive cell, and ended within 0.03 Å of this higher symmetry.", "Neighbours: U1 and U2 have 8 O (2 at 1.73 to 1.78, 4 at 2.32 to 2.41 and 2 at 2.84 to 2.89 Å, the nearest two 179 to 180° apart). U3 has 6 O (2 at 1.74, 2 at 2.26 and 2 at 2.46 Å, the nearest two 174° apart) [1 more O at 2.91 Å]. U4 has 6 O at 1.92 to 2.12 Å [UO₆ octahedron, uneven bonds, angles 78 to 108°]. O1 has 2 U at 2.09 Å (180° apart). O2, O3, O4 and O5 have 1 U at 1.73 to 1.74 Å. O6 and O8 have 2 U (1 at 1.78 to 1.92 and 1 at 2.26 to 2.46 Å) (156 to 157° apart). O7 has 4 U (2 at 2.11 to 2.12 and 2 at 2.84 to 2.89 Å, the nearest two 148° apart). O9 has 3 U (1 at 1.97, 1 at 2.39 and 1 at 2.41 Å). O10 has 3 U (1 at 2.08, 1 at 2.32 and 1 at 2.40 Å). The shortest U–U distance is 3.77 Å.", "DFT ends in this structure both from the starting structure and from a learned potential's guess. Those two relaxations were in r²SCAN, from whose result HSEsol went on.", "Formation energy: −3.222 eV per atom, from α-U (space group Cmcm) and O₂ molecules.", "Magnetism: no moments.", "r²SCAN had relaxed the crystal to 15.43 Å³ per atom.", "The first relaxation, in r²SCAN, raised the starting structure's symmetry, so HSEsol began with the higher symmetry.", "Band gap (HSEsol): 3.37 eV, direct, at Γ. The conduction bands are as low at the zone-boundary point k = (0, 0, 0.5), to within 0.01 eV. Spin–orbit coupling, which is left out, may narrow this gap, as it does those of UO₃'s forms by 0.4 to 1.0 eV (Wei et al., 2025). A uranyl group also absorbs light from about 2.5 eV (Skrodzki et al., 2018, Sci. Rep. 8, 11629), by an excitation within the group, which a band gap leaves out. On this structure r²SCAN's gap is 1.86 eV, and direct. Here k is in the reciprocal axes of the conventional cell."]}, "run_times": {"this_calculation": ["The learned potential PET-OMat, first guess at the structure, which DFT may not use (40 atoms): 12 s on 4 vCPUs (Intel Xeon).", "r²SCAN single point, 3 runs (40 atoms): from 85 s to 2.5 min (both of those: 20 k-points, spin-polarised) on 16 vCPUs, summing to 6.4 min.", "r²SCAN single point (40 atoms, 10 k-points): 72 s on 4 vCPUs (AMD EPYC).", "r²SCAN relaxation, 4 runs (40 atoms): from 2.5 min (72 k-points, 2 steps) to 5.5 min (20 k-points, 10 steps) on 16 vCPUs, summing to 16 min.", "HSEsol relaxation (40 atoms, 10 k-points, 9 steps): 31 min on 16 vCPUs (AMD EPYC).", "r²SCAN single point with band energies, 2 runs (40 atoms, 20 k-points): 87 s (bands at 44 k-points) and 97 s (bands at 10 k-points) on 16 vCPUs.", "HSEsol single point with band energies (40 atoms, 20 k-points, bands at 3 k-points): 11 min on 32 vCPUs (Intel Xeon).", "Together these used 21 vCPU-hours."]}}